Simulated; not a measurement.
{"formula": "AgMgSn2Te4", "space_group": "P2/m", "property": "optical response and colour of a metal", "method": {"name": "r²SCAN+rVV10", "program": "dft", "known_error": "In our tests on 21 metals, its reflectance near 633 nm missed the measured one by 4 percentage points in the median, but by 19 to 28 in copper, TiN and AuAl₂, and in an earlier test by 38 in VN."}, "notes": ["The spectrum is that of independent particles, without local fields or spin–orbit coupling. The free electrons' damping isn't calculated, but taken as 0.1 eV. The transitions between bands are smeared by 0.1 eV, and their lifetimes, which would smooth peaks and dips, are left out.", "A reflectance is a flat surface's at normal incidence, and the colour is that of its mirror reflection in daylight. They and ε are means over polarisations. The film is free-standing and has that mean ε, and the sunlight is AM1.5G. The sphere is far smaller than the wavelength, and a value for a range is a mean over photon energy. The dip is the lowest clear local minimum from 390 to 750 nm, and its place is only rough.", "The lowest plasmon is taken as the first energy at which ε₁ rises through zero with an ε₂ under 2, or under 5 if that zero is sharp. The strongest peak of energy loss can lie far higher. Over 8 eV ε₁ often grazes zero, so the plasmon can be many eV wide, and another zero could have counted. Its energy hasn't been tested against measurement."], "values": {"unscreened_plasma_energy_of_free_electrons_eV": 3.08, "least_unscreened_plasma_energy_over_polarisations_eV": 2.8, "polarisation_of_plasmon_and_onset": "in the direction in which the crystal conducts best", "lowest_plasmon_eV": 15.03, "interband_onset_eV": 0.31, "reflectance_percent": {"450 nm": 53, "550 nm": 44, "633 nm": 48, "650 nm": 48}, "permittivity_at_633_nm": {"ε1": 15, "ε2": 20}, "dip_in_reflectance": {"wavelength_nm": 520, "reflectance_percent": 44}, "interband_ε2": {"0.5 eV": 15, "0.75 eV": 20, "1 eV": 7.1, "1.25 eV": 7.1, "1.5 eV": 9.4, "2 eV": 19, "3 eV": 30, "5 eV": 5.2}, "colour_CIELAB": {"L*": 73, "a*": 6, "b*": -7, "C*": 9}, "sunlight_absorbed_by_an_opaque_piece_percent": 54, "daylight_through_a_10_nm_film_percent": 25, "width_of_hyperbolic_range_eV": 0.0, "absorption_of_a_small_sphere_in_water_um2_per_um3": {"400 to 700 nm": 7.4, "700 to 1350 nm": 3.9}, "mean_interband_ε2_from_800_to_2500_nm": 12}, "structure": {"cell": {"a": 7.442, "b": 4.284, "c": 7.481, "beta": 109.55}, "sites": [["Ag", "1a", 0, 0, 0], ["Mg", "1f", 0, 0.5, 0.5], ["Sn", "1e", 0.5, 0.5, 0], ["Sn", "1g", 0.5, 0, 0.5], ["Te", "2m", 0.2342, 0, 0.7405], ["Te", "2n", 0.2345, 0.5, 0.2479]], "relaxed_in": "r²SCAN+rVV10", "starting_structure": "a calculated one from the Alexandria database"}, "ground_state": {"method": "r²SCAN+rVV10", "program": "dft", "energy_above_hull_meV_per_atom": 31, "magnetic_order": "none"}, "notes_on_the_results": {"notes": ["The free electrons' plasma energy is 3.08 eV (3.4 at 32° from a, 3.0 along b and 2.8 at 52° from c). The plasmon is given for light polarised in the direction in which the crystal conducts best. That polarisation's ε₁ first rises through zero at 0.84 eV, but with an ε₂ of 7.6 that is too damped to count as a plasmon. The lowest zero that is sharp, or has little loss, is the plasmon at 15.03 eV.", "Up to 8 eV, the mean ε₂ of the transitions between bands has local peaks of 22 at 0.7 eV, 19 at 2.0 eV, 30 at 3.0 eV and 5.7 at 6.6 eV. For light polarised in the direction in which the crystal conducts best, the ε₂ of the transitions between bands first reaches 1 at 0.31 eV. A clear window, in which it stays under 1 just above the plasmon, is looked for only where the plasmon lies under 5 eV.", "Between 0.5 and 5 eV, a small sphere of it in water absorbs with its most prominent peak at 0.94 eV, where its cross-section for each volume is 7.1 μm² per μm³ and ε is 0.72 + 11i for the polarisation that absorbs most. By 5 eV that cross-section has risen further, to 102. The sphere's plasmon needs ε₁ near −3.5 and a small ε₂.", "From 0.45 eV to 0.80 eV, ε₁ is negative for one polarisation and positive for another, and that is the widest of several such stretches. But to count as hyperbolic it has to be larger in size than ε₂ in both, and no such range is 0.05 eV wide. Within that stretch it comes nearest at 0.52 eV, where ε is −16 + 21i at 31° from c and 11 + 26i along b."]}, "run_times": {"this_property": ["r²SCAN+rVV10 single point with independent-particle optics (8 atoms, 250 k-points, 123 bands, k·p interpolation between the k-points): 37 s on 16 vCPUs (AMD EPYC)."]}}